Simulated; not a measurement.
{"material": "amorphous SiO₂/largely crystalline HfO₂ with an oxide layer of 50% Eu and 50% Nb", "family": "dipole layers between amorphous silica and largely crystalline hafnia", "design": {"dopant": "Eu", "codopant": "Nb", "share": 50}, "added_cations_1e14_per_cm2": {"Eu": 3.63, "Nb": 3.63}, "method": "Learned potentials made this structure. NEP89 quenched the two films, and PET-MAD relaxed them, and then, with every mass set to 25 u, melted the middle of the stack at 5000 K, held it at 3200 K for 4.5 ps, cooled it to 1400 K in 9 ps and then to 100 K, and relaxed it. r²SCAN in VASP at 420 eV (PAW, Γ point, dipole correction) then relaxed it for up to 12 steps, towards 0.12 eV/Å. Atoms tagged 0 stayed where the potentials put them, and those tagged 2 moved as one body. A threshold shift is the vacuum step of a blank, which is the same stack with a layer of HfO₂, less this stack's. The learned potential is poor for open 4f shells, so it melted Y in place of Eu, and only the DFT relaxation tells the two apart. There Eu is trivalent, with its 4f electrons held in the core, so their levels are left out of the gap. Our DFT code has no PAW file of Eu, Gd or Yb with 4f in the core, so VASP calculated these cells. The undoped ones are our DFT code's.", "check_against_measurements": "This method missed its check: for six elements, differences between mean shifts were 0.32 V off, where 0.25 was allowed and predicting no change gives 0.44. That supports a large change's direction, and not its size. The other quantities are unchecked. No measured shift was compared for Eu. No measured shift was compared for Nb.", "limits": "There is no silicon channel, gate metal or fixed charge, and the layer was put at the interface by hand. The potentials have no explicit long-range electrostatics. PET-MAD's energies favour large dipoles more than r²SCAN's do, so it probably exaggerates differences between layers. The slab's free faces can set its gap. The melt's height is fixed by an assumed volume for each oxide, which the added thickness mostly repeats.", "note": "This is one small glass. Its step scatters from glass to glass by 0.6 to 1.2 V, depending on the layer, so only the mean of many is a prediction. A state's shares are of its weight inside VASP's PAW spheres, and another division would give other shares.", "zero_of_the_shifts": "The blank only adds HfO₂ to HfO₂, which should shift nothing, yet its vacuum step lies 0.26 ± 0.05 V from that of the stack with no layer, for an unknown cause. So the zero of these shifts is unsure by about that much, and those from the blank were mostly more negative than the measured ones. This layer's mean shift is negative from the blank and positive from the stack with no layer, so the calculation doesn't show which way it moves a threshold.", "threshold_shift_of_all_cells_V": {"mean": -0.213, "standard_error": 0.067, "cells": 127, "mean_from_the_stack_with_no_layer": 0.052}, "r2SCAN": {"vacuum_step_hafnia_less_silica_eV": -1.617, "slab_gap_eV": 3.455, "highest_filled_state_shares": {"O": 0.96, "Si": 0.0, "Hf": 0.0, "Nb": 0.01, "Eu": 0.03}, "lowest_empty_state_shares": {"O": 0.16, "Si": 0.02, "Hf": 0.04, "Nb": 0.76, "Eu": 0.03}, "threshold_shift_V": 0.199, "largest_force_left_eV_per_angstrom": 0.239, "dopants": {"Eu": {"effective_coordination_number": 5.87, "oxygen_bond_angstrom": 2.329, "share_of_its_oxygens_on_Si": 0.45, "share_of_its_oxygens_on_Hf": 0.41}, "Nb": {"effective_coordination_number": 5.07, "oxygen_bond_angstrom": 1.96, "share_of_its_oxygens_on_Si": 0.52, "share_of_its_oxygens_on_Hf": 0.29}}, "Si_O_Si_bridges": 41, "oxygens_on_one_Si": 14, "O_O_bonds": 0}, "structure_from_the_learned_potentials": {"cell_angstrom": [10.5, 10.5, 30.0], "elements": "O O O O O O Si O O O O O Si Si O O Si O O Si O O Si Si O O O Si O Si Si O O O O O Si O O O Si O O Si Si Si O Si Si Si Si Si O O Si Si O O O O O Si O O Si O O O O O O O Hf O Hf Hf O Hf Hf Hf O Hf O O O O O O O Hf Hf O Hf Hf O O O O Hf O O O Hf O O O O Hf O O O O O Hf O O O Hf Hf Hf O Hf O O O Hf Hf O O O O O O O O O O Hf Hf O O O Hf O O O Nb Eu Eu O O O O Eu Nb O Nb Nb O O O Eu O O O O O O", "tags": "110111010000111101000011111101010110011010100010111110011111100110000001211121212222122121212111212211212112111221112111122221221122122221211122111111111111111111111111", "positions_angstrom": [[9.774, 3.254, 11.305], [3.596, 3.266, 14.757], [5.738, 10.232, 6.499], [7.942, 1.338, 12.001], [5.614, 4.753, 13.803], [4.14, 0.707, 11.064], [6.43, 6.566, 7.727], [4.063, 5.284, 10.676], [1.25, 0.537, 7.612], [0.655, 1.933, 5.492], [3.642, 8.702, 6.937], [6.142, 5.999, 9.249], [7.815, 0.07, 12.996], [4.976, 6.538, 10.215], [10.061, 1.273, 9.261], [5.745, 7.853, 14.173], [0.728, 7.141, 8.128], [2.196, 1.72, 9.704], [9.621, 7.134, 5.581], [8.644, 1.46, 8.466], [10.139, 5.967, 7.886], [3.02, 0.403, 5.819], [7.05, 3.98, 13.484], [1.923, 10.127, 15.718], [3.136, 9.028, 15.528], [9.304, 9.982, 13.066], [6.792, 9.501, 12.322], [4.18, 4.006, 13.476], [0.461, 9.756, 5.386], [6.456, 7.964, 12.709], [0.999, 1.764, 8.649], [5.603, 7.321, 11.482], [2.16, 6.698, 7.476], [0.876, 7.463, 9.708], [4.639, 0.486, 13.646], [4.944, 6.432, 7.013], [1.363, 0.512, 5.996], [7.874, 2.427, 9.581], [2.57, 1.078, 15.949], [7.773, 0.113, 8.24], [3.229, 0.438, 9.779], [8.379, 9.39, 6.07], [0.87, 3.652, 13.4], [7.14, 9.61, 7.127], [4.124, 10.233, 6.876], [3.674, 7.267, 7.648], [2.366, 1.569, 13.008], [10.28, 2.947, 6.476], [2.767, 5.627, 11.588], [0.19, 9.308, 13.399], [1.705, 8.33, 10.794], [8.243, 2.682, 11.154], [10.015, 5.621, 12.64], [0.056, 8.493, 7.533], [9.87, 8.713, 6.08], [3.915, 1.36, 12.545], [0.832, 8.993, 11.972], [2.595, 7.235, 11.597], [7.356, 3.851, 11.907], [1.466, 4.793, 11.101], [4.527, 2.889, 12.369], [9.252, 5.818, 6.529], [8.962, 2.128, 7.014], [7.944, 4.996, 14.371], [0.251, 4.299, 12.064], [9.746, 4.379, 5.886], [3.961, 7.389, 9.243], [6.796, 8.162, 7.79], [7.65, 5.815, 6.935], [4.055, 0.388, 8.37], [0.745, 3.134, 7.792], [2.443, 9.539, 10.023], [5.162, 6.631, 23.083], [8.717, 1.523, 20.898], [5.352, 0.235, 19.029], [10.25, 3.845, 16.619], [5.161, 2.747, 24.557], [6.781, 7.936, 20.396], [3.411, 4.043, 24.187], [1.511, 0.213, 19.32], [1.662, 2.747, 24.559], [6.913, 9.294, 24.184], [10.412, 0.264, 22.798], [6.911, 2.793, 22.602], [0.017, 7.986, 14.353], [5.164, 7.999, 24.555], [5.161, 10.439, 24.609], [7.141, 2.627, 14.29], [3.41, 2.792, 22.602], [1.659, 5.547, 19.177], [3.412, 9.293, 24.184], [0.091, 6.928, 18.876], [6.909, 4.043, 24.187], [10.361, 3.077, 20.368], [5.357, 4.098, 20.154], [1.749, 1.588, 20.846], [3.412, 0.265, 22.795], [8.619, 4.043, 20.388], [8.66, 6.629, 23.085], [10.415, 8.044, 22.598], [1.652, 6.81, 20.917], [1.641, 9.4, 20.85], [10.412, 9.291, 24.186], [3.511, 1.457, 18.846], [3.413, 5.516, 22.798], [1.637, 4.139, 20.662], [5.12, 1.644, 20.948], [1.661, 6.629, 23.082], [10.137, 9.63, 19.299], [2.9, 9.245, 18.773], [6.681, 6.717, 18.835], [8.662, 7.998, 24.556], [8.661, 10.44, 24.614], [6.986, 2.948, 20.536], [1.883, 6.851, 17.036], [5.088, 6.849, 20.988], [10.413, 2.791, 22.605], [8.672, 0.543, 18.975], [10.473, 8.06, 20.511], [3.447, 2.888, 20.399], [0.197, 4.26, 18.538], [5.163, 1.38, 23.084], [3.413, 8.042, 22.6], [1.661, 5.189, 24.61], [5.161, 5.189, 24.611], [5.099, 5.549, 18.749], [1.662, 1.379, 23.086], [8.663, 2.748, 24.559], [7.29, 9.642, 19.425], [6.873, 1.688, 18.953], [8.658, 5.189, 24.613], [6.91, 5.515, 22.797], [8.308, 3.22, 16.818], [6.915, 8.044, 22.599], [1.661, 7.997, 24.554], [6.914, 0.267, 22.796], [1.663, 10.438, 24.612], [3.388, 8.199, 20.558], [10.411, 4.043, 24.188], [5.031, 9.352, 20.448], [3.44, 6.798, 19.035], [8.644, 7.296, 20.954], [8.664, 1.38, 23.088], [10.409, 5.515, 22.799], [5.732, 1.519, 16.479], [3.174, 5.199, 13.087], [7.503, 1.744, 15.994], [5.34, 9.867, 15.226], [10.283, 7.671, 16.834], [3.248, 4.206, 18.702], [7.371, 0.189, 14.566], [8.26, 7.27, 15.721], [10.495, 1.639, 18.877], [6.349, 6.142, 15.668], [1.546, 2.376, 14.61], [10.312, 2.181, 15.308], [3.282, 8.055, 17.249], [9.19, 6.509, 14.123], [8.424, 0.411, 17.005], [5.024, 9.611, 17.448], [4.725, 7.017, 16.831], [3.856, 2.912, 16.903], [1.064, 9.577, 16.964], [1.054, 10.303, 14.357], [7.918, 7.247, 12.906], [5.47, 4.538, 17.078], [10.192, 5.605, 15.704], [1.713, 3.509, 16.25]]}, "structure_after_r2SCAN": {"cell_angstrom": [10.5, 10.5, 30.0], "elements": "O O O O O O Si O O O O O Si Si O O Si O O Si O O Si Si O O O Si O Si Si O O O O O Si O O O Si O O Si Si Si O Si Si Si Si Si O O Si Si O O O O O Si O O Si O O O O O O O Hf O Hf Hf O Hf Hf Hf O Hf O O O O O O O Hf Hf O Hf Hf O O O O Hf O O O Hf O O O O Hf O O O O O Hf O O O Hf Hf Hf O Hf O O O Hf Hf O O O O O O O O O O Hf Hf O O O Hf O O O Nb Eu Eu O O O O Eu Nb O Nb Nb O O O Eu O O O O O O", "tags": "110111010000111101000011111101010110011010100010111110011111100110000001211121212222122121212111212211212112111221112111122221221122122221211122111111111111111111111111", "positions_angstrom": [[9.623, 3.272, 11.282], [3.324, 3.172, 14.709], [5.738, 10.232, 6.499], [7.837, 1.256, 11.868], [5.46, 4.543, 13.889], [4.1, 0.608, 11.056], [6.43, 6.566, 7.727], [3.997, 5.204, 10.593], [1.25, 0.537, 7.612], [0.655, 1.933, 5.492], [3.642, 8.702, 6.937], [6.142, 5.999, 9.249], [7.754, -0.035, 12.838], [4.932, 6.467, 10.193], [10.057, 1.283, 9.263], [5.726, 7.665, 14.137], [0.728, 7.141, 8.128], [2.193, 1.702, 9.703], [9.621, 7.134, 5.581], [8.644, 1.46, 8.466], [10.139, 5.967, 7.886], [3.02, 0.403, 5.819], [6.905, 3.872, 13.436], [1.813, 10.013, 15.702], [2.963, 8.908, 15.404], [9.257, 9.893, 12.808], [6.691, 9.384, 12.25], [4.001, 3.916, 13.47], [0.461, 9.756, 5.386], [6.413, 7.834, 12.681], [0.999, 1.764, 8.649], [5.533, 7.185, 11.492], [2.16, 6.698, 7.476], [0.825, 7.454, 9.714], [4.592, 0.456, 13.619], [4.944, 6.432, 7.013], [1.363, 0.512, 5.996], [7.822, 2.441, 9.512], [2.511, 0.937, 15.823], [7.773, 0.113, 8.24], [3.201, 0.398, 9.757], [8.379, 9.39, 6.07], [0.784, 3.505, 13.307], [7.14, 9.61, 7.127], [4.124, 10.233, 6.876], [3.674, 7.267, 7.648], [2.232, 1.353, 12.953], [10.28, 2.947, 6.476], [2.708, 5.551, 11.513], [0.088, 9.25, 13.366], [1.694, 8.299, 10.788], [8.115, 2.656, 11.1], [10.041, 5.588, 12.65], [0.056, 8.493, 7.533], [9.87, 8.713, 6.08], [3.809, 1.265, 12.515], [0.94, 8.954, 12.051], [2.579, 7.16, 11.528], [7.156, 3.77, 11.844], [1.395, 4.719, 11.036], [4.316, 2.824, 12.33], [9.252, 5.818, 6.529], [8.962, 2.128, 7.014], [7.809, 4.923, 14.264], [0.179, 4.249, 12.011], [9.746, 4.379, 5.886], [3.961, 7.389, 9.243], [6.796, 8.162, 7.79], [7.65, 5.815, 6.935], [4.055, 0.388, 8.37], [0.745, 3.134, 7.792], [2.39, 9.507, 9.972], [4.876, 6.053, 23.008], [8.406, 0.96, 20.853], [5.022, -0.303, 19.113], [10.039, 3.661, 16.561], [4.876, 2.169, 24.482], [6.52, 7.426, 20.339], [3.126, 3.465, 24.112], [1.286, -0.27, 19.218], [1.376, 2.17, 24.484], [6.627, 8.716, 24.109], [10.126, -0.314, 22.723], [6.626, 2.216, 22.527], [-0.128, 7.961, 14.351], [4.879, 7.421, 24.479], [4.876, 9.862, 24.534], [7.136, 2.501, 14.179], [3.124, 2.214, 22.527], [1.406, 4.965, 19.241], [3.126, 8.716, 24.109], [-0.027, 6.407, 18.783], [6.624, 3.465, 24.112], [10.079, 2.524, 20.337], [5.095, 3.537, 20.197], [1.492, 1.032, 20.817], [3.126, -0.312, 22.72], [8.334, 3.472, 20.324], [8.374, 6.052, 23.01], [10.13, 7.466, 22.523], [1.391, 6.258, 20.896], [1.316, 8.82, 20.678], [10.126, 8.713, 24.11], [3.206, 1.005, 18.822], [3.127, 4.938, 22.722], [1.351, 3.578, 20.701], [4.819, 1.061, 20.902], [1.376, 6.052, 23.007], [9.804, 8.998, 19.08], [2.889, 8.905, 18.836], [6.35, 6.318, 18.708], [8.377, 7.42, 24.48], [8.376, 9.862, 24.538], [6.718, 2.38, 20.484], [1.616, 6.896, 16.74], [4.808, 6.246, 20.878], [10.127, 2.213, 22.53], [8.371, 0.016, 18.915], [10.197, 7.501, 20.406], [3.162, 2.344, 20.384], [-0.036, 3.726, 18.556], [4.877, 0.802, 23.009], [3.127, 7.465, 22.525], [1.376, 4.611, 24.535], [4.876, 4.612, 24.536], [4.797, 5.086, 18.92], [1.376, 0.802, 23.011], [8.378, 2.171, 24.484], [7.0, 9.117, 19.38], [6.553, 1.129, 18.921], [8.372, 4.611, 24.538], [6.625, 4.938, 22.722], [8.091, 3.107, 16.805], [6.63, 7.466, 22.524], [1.376, 7.42, 24.478], [6.629, -0.31, 22.721], [1.377, 9.861, 24.537], [3.1, 7.662, 20.479], [10.125, 3.466, 24.113], [4.809, 8.743, 20.501], [3.107, 6.333, 18.9], [8.372, 6.744, 20.859], [8.378, 0.803, 23.012], [10.124, 4.938, 22.724], [5.697, 1.351, 16.289], [3.075, 5.148, 13.03], [7.483, 1.558, 15.872], [5.297, 9.66, 15.122], [10.024, 7.646, 16.921], [3.019, 3.748, 18.788], [7.397, 0.037, 14.431], [8.134, 7.176, 15.759], [10.207, 1.066, 18.927], [6.316, 5.858, 15.88], [1.363, 2.193, 14.536], [10.032, 2.087, 15.217], [3.136, 7.838, 17.113], [9.105, 6.423, 14.115], [8.297, 0.128, 16.963], [4.843, 9.394, 17.347], [4.473, 6.752, 16.574], [3.726, 2.591, 16.858], [1.041, 9.594, 17.069], [0.798, 10.278, 14.444], [7.905, 7.186, 12.826], [5.244, 4.242, 17.209], [9.999, 5.427, 15.706], [1.49, 3.268, 16.284]]}, "run_times": ["melt and quench of 2 cells with the learned potential PET-MAD, 64 runs (168 atoms): 2,501 to 6,194 s each on 4 vCPUs (AMD EPYC, Intel Xeon).", "r²SCAN relaxation in VASP, 128 runs (168 atoms): 1,434 to 18,487 s each on 16 vCPUs (AMD EPYC, Intel Xeon).", "HSE06 single point in VASP, 4 runs (168 atoms): 1,682 to 2,807 s each on 16 vCPUs (AMD EPYC, Intel Xeon)."]}